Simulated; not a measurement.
{"formula": "CsGdO2", "space_group": "R-3m", "property": "altermagnetism and spin splitting", "method": {"name": "r²SCAN", "program": "dft", "known_error": "Its classing of a given order agreed with a second analysis for all 137 antiferromagnets in our tests, so it is as sure as the calculated order and structure."}, "notes": ["These values belong to the calculated collinear order, which may well not be the real one, and another order would have others.", "The remaining notes are on the crystal's structure and ground state.", "The gap in r²SCAN is typically 20 to 30% too narrow, by our tests.", "r²SCAN can choose the wrong magnetic order, or give one to a crystal that really has none."], "structure": {"cell": {"a": 3.588, "c": 20.594}, "sites": [["Cs", "3a", 0, 0, 0], ["Gd", "3b", 0, 0, 0.5], ["O", "6c", 0, 0, 0.2221]], "relaxed_in": "r²SCAN", "starting_structure": "a calculated one from the Alexandria database"}, "values": {"is_altermagnet": false, "largest_spin_moment_within_a_sphere_μB": 6.87}, "ground_state": {"method": "r²SCAN", "program": "dft", "energy_above_hull_meV_per_atom": 0, "magnetic_order": "antiferromagnetic"}, "notes_on_the_results": {"notes": ["In the calculated order, spins are opposed in 2/3 of the Gd–Gd pairs at 3.59 Å. The real crystal's pattern can be another.", "It isn't an altermagnet, since a translation takes one spin's atoms to the other's, which makes the two spins' bands the same at every k-point. None of the orders that were searched is one."]}}